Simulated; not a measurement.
{"formula": "Cu2HgSiSe3S", "space_group": "Cm", "property": "point defect", "of": {"defect": "S vacancy"}, "method": {"name": "r²SCAN supercell at one k-point, searched from several starting structures in PBEsol, corrected for its size, and set against HSE06's band edges", "program": "VASP 6.6.1, with our DFT code for the band edges and the permittivity, and pydefect 0.10.1 for the correction", "known_error": "Seven anion vacancies' levels were 0.6 eV from measured ones on average; formation energies were 0.5 eV off for Schottky and Frenkel pairs, nearly all in halides, and a like calculation of neutral oxygen vacancies was 0.8 eV off."}, "notes": ["Charges from +2 to −2 were calculated, in a supercell of 48 atoms whose images lie 10.5 Å apart. There, at one mean-value k-point, away from Γ, VASP relaxed 14 defect structures with PBEsol, and then, with r²SCAN, the best at each charge that the defect held. A relaxation stops, often at its first step in the second functional, once it is predicted to gain under 4 meV more in the first or 8 meV in the second, and that gain is counted. One that runs out of steps may have up to 50 meV left. The size correction (after Kumagai and Oba) uses a static permittivity of 11.7 to 16.2 by axis, from our DFT code's perturbation theory with r²SCAN. That functional gives this crystal a direct gap of only 0.37 eV, so the permittivity is a rough one, from a coarse k-mesh that avoids the points of high symmetry.", "The remaining notes are on the crystal's structure and ground state.", "r²SCAN puts Cu's and Ag's filled d levels too high, so such a compound's gap is typically 0.6 to 1.1 eV too narrow, and can close."], "caution": "Some of these results are doubtful; see the notes after them.", "structure": {"cell": {"a": 8.026, "b": 8.051, "c": 6.669, "beta": 126.51}, "sites": [["Cu", "4b", 0, 0.2351, 0], ["Hg", "2a", 0.501, 0, 0.4883], ["Si", "2a", 1.0006, 0, 0.4774], ["Se", "2a", 0.6435, 0, 0.2122], ["Se", "4b", 0.1289, 0.2204, 0.7511], ["S", "2a", 0.0912, 0, 0.2314]], "relaxed_in": "r²SCAN", "starting_structure": "a calculated one from the Open Quantum Materials Database"}, "values": {"host_band_gap_eV": 1.08, "stable_charges": [2, 0], "transition_levels": [{"charges": "+2/0", "above_valence_band_eV": 0.09, "below_conduction_band_eV": 0.99}], "formation_energy_with_fermi_level_at_valence_band_top_eV": {"+2": 1.02, "+1": 1.94, "0": 1.2, "-1": 2.33, "-2": 3.75}, "formation_energy_with_fermi_level_in_mid_gap_eV": 1.2, "growth_for_these_energies": {"favours_the_defect": "most", "chemical_potentials_from_elements_at_0_K_eV": {"S": -0.88}, "in_equilibrium_with": ["the phases into which the crystal would decompose, in its place", "elemental Hg", "solid HgSe from the Materials Project", "solid Cu₅Si₂S₇ (structure by analogy)", "solid Hg₂SiSe₄ (structure by analogy)", "solid Cu₂HgSiSe₄ from the Materials Project"]}}, "ground_state": {"method": "r²SCAN", "program": "our DFT code", "energy_above_hull_meV_per_atom": 11, "magnetic_order": "none"}, "notes_on_the_results": {"notes": ["Aligned by the mean electrostatic potential, HSE06's valence-band top lies 0.57 eV below r²SCAN's, and its conduction-band bottom 0.13 eV above r²SCAN's, whose gap is 0.37 eV with the supercell's settings. These values leave out spin–orbit coupling, which narrows the ground state's gap by 0.02 eV. Unless it is said below, a deep level stays put while those edges move, so its depth changes by that edge's shift.", "The level (+2/0) takes more than one electron at once (negative U), and there the charge +1 lies 0.82 eV higher. No negative state was found to be stable in the gap (though the crossing (0/−1) lies only 0.06 eV inside the conduction band).", "At a charge of +2, one Si atom nearby moves 1.2 Å away from the site, and then has 3 Se at 2.24 to 2.27 Å and 1 Cu at 2.57 Å. At a charge of 0, one Hg atom nearby moves 2.2 Å, into the empty site, and then has 1 Si at 2.61 Å and 2 Cu at 2.72 to 3.18 Å.", "At a charge of −2 it or the atoms near it can rearrange, but the best such structure that was found misses being stable by 0.40 eV where it comes nearest: one Hg atom nearby moves 1.6 Å towards the site, and then has 2 Cu at 2.72 to 2.75 Å, 1 Si at 3.18 Å and 2 Se at 3.20 to 3.25 Å.", "These energies put the crystal 11 meV per atom above its competing phases of other formulas, which is within the functional's error, so it is taken as level with them, which narrows the chemical potentials' range or fixes them.", "That near the valence-band top, and at so high a charge, (+2/0) may not lie in the gap at all, given the error of the correction for the cell's size.", "The level (+2/0) lies inside r²SCAN's own valence band, and would leave the gap if it moved with that edge to HSE06's. At a charge of 0 it has in effect become Hg on S's site beside a vacancy of Hg. No barrier to that change was calculated, so a plain vacancy may persist, with other levels. Only the nearest neighbours are listed, so longer bonds may be left out."]}, "run_times": {"this_property": ["Our DFT code, r²SCAN single point (8 atoms, 60 k-points): 10 s on 4 vCPUs (AMD EPYC).", "Our DFT code, HSE06 single point with band energies (8 atoms, 100 k-points, bands at 3 k-points): 93 s on 16 vCPUs (AMD EPYC).", "Our DFT code, r²SCAN single point with band energies (8 atoms, 5×5×5 k-mesh, bands at 4 k-points): 16 s on 4 vCPUs (AMD EPYC).", "Our DFT code, r²SCAN DFPT permittivity and Born charges with their ground state (8 atoms, 60 k-points): 2.7 min on 16 vCPUs (AMD EPYC).", "Our DFT code, r²SCAN DFPT Γ-point phonons with their ground state (8 atoms, 60 k-points): 16 min on 16 vCPUs (AMD EPYC).", "pydefect, finite-size charge corrections, 15 runs: 2 to 3 s each on 4 vCPUs, summing to 36 s.", "Its runs, timed or not, include those on the perfect crystal, and any on an element, but not those behind its hull of competing phases."]}}